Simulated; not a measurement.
{"molecule": "IrO2F", "what": "The cross section and rate for the ionisation of fluorodioxoiridium by electrons, with its polarisability, in the gas", "formula": "FIrO2", "about": "Each species is calculated as one molecule in vacuum, in its lowest form found. Molecules are chosen to fill series, and some have never been made.", "series": ["The ions of MO2F, in the gas", "The ions of IrO2X, in the gas", "The ions of IrOₙF, in the gas", "The ions of IrO2Fₙ, in the gas"], "method": {"structure": "The lowest form found of the neutral, a singlet, from starts that the learned potential OrbMol-v2 proposed. It was relaxed in ωB97X-D3(BJ), in PySCF.", "cross_section": "The binary-encounter-Bethe (BEB) model of Kim and Rudd (Phys. Rev. A 50, 3954), a formula with no fitted constant, on the binding and kinetic energies of Hartree–Fock orbitals from PySCF 2.15.1. Those are in def2-TZVP. The level with the largest share (88%) of the orbital that ωB97X-D3(BJ)'s ion lacks is moved to ωB97M-V's vertical ionisation energy, as is any that lies above that, and the others keep Hartree–Fock's energies, which are often too deep. The rates depend strongly on those levels, so they're rougher than the peak. It's the total over all the ions that a collision gives, but leaves out excitation followed by autoionisation. Orbitals of like energies are listed together. Atoms beyond Ne have that basis uncontracted, and SBKJC core potentials, after Huo and Kim (Chem. Phys. Lett. 319, 576). Ionisation from those cores is left out.", "on_G₀W₀'s_levels": "The same sum, on ωB97X-D3(BJ)'s orbitals in that basis, with their binding energies from PySCF's G₀W₀ (density-fitted, by analytic continuation), and with no level moved. Each estimates a band of the photoelectron spectrum, without spin–orbit coupling, though beyond about 20 eV a real band often breaks up into satellites. Levels that DFT puts deeper than 40 eV only keep DFT's energies, and are marked so. A level's make-up is Löwdin's, in the free atoms' orbitals. Each spin has levels of its own, which only roughly stand for the ion's multiplets.", "dipole_and_polarisability": "ωB97M-V without its VV10 term, in PySCF, with all electrons in x2c-TZVPPall and diffuse functions. The polarisability is the electronic part alone, from the dipole in small static fields."}, "checks_against_measurements": ["On 1 measured peak cross section of a transition metal's compound, BEB on Hartree–Fock's levels is off by 0.30 Å² (2.0%), but that is too few to judge. BEB on G₀W₀'s levels is off by 9.7%.", "The rates, and the cross sections away from the peak, aren't checked.", "On 23 measured first photoelectron bands of transition metals' compounds (mostly closed shells), G₀W₀ is off by a mean of 0.25 eV (2.6%) and at most 0.7 eV, which passes the limit of 5% that was set beforehand. Their deeper levels aren't checked.", "On 16 measured polarisabilities (of hydrides, halides, three metallocenes and OsO4), ωB97M-V is off by a mean of 0.31 Å³ (3.6%), which passes the limit of 6% that was set beforehand, as do its trends. It had no case like this one, so this counts as unchecked."], "doubts": ["Some of these results are doubtful; see the notes after them."], "vertical_ionisation_energy_eV": {"ωB97M-V": 11.14, "PBE0-D3(BJ)": 11.01, "r²SCAN-D4": 10.69, "B2GP-PLYP-D3(BJ)": 12.23, "CCSD(T)": 11.02}, "Hartree–Fock_orbitals_[binding_eV,kinetic_eV,electrons]": [[12.3, 52.9, 2], [13.1, 75.2, 2, "moved to the ionisation energy"], [14.3, 56.5, 2], [15.2, 63.3, 2], [16.2, 68.2, 2], [17.0, 80.1, 2], [18.3, 77.2, 2], [18.9, 73.8, 2], [19.6, 64.2, 2], [20.3, 64.3, 4], [34.9, 80.8, 2], [38.7, 84.1, 2], [42.4, 105.6, 2], [70.6, 60.4, 4], [72.0, 59.6, 2], [118.6, 45.9, 2], [562.8, 794.6, 4], [715.5, 1013.5, 2]], "BEB_cross_section_Å²": {"12 eV": 0.0489, "15 eV": 0.417, "20 eV": 1.52, "30 eV": 3.94, "50 eV": 6.39, "70 eV": 7.33, "100 eV": 7.7, "200 eV": 6.87, "500 eV": 4.44, "1000 eV": 2.81}, "its_peak": {"eV": 103, "Å²": 7.7}, "BEB_rate_coefficient_for_Maxwellian_electrons_m³_per_s": {"kT = 2 eV": {"value": 6.2e-17, "with_the_methods'_highest_and_lowest_ionisation_energies": [4.7e-17, 7.3e-17]}, "kT = 3 eV": {"value": 6.8e-16, "with_the_methods'_highest_and_lowest_ionisation_energies": [5.7e-16, 7.4e-16]}, "kT = 5 eV": {"value": 5.8e-15, "with_the_methods'_highest_and_lowest_ionisation_energies": [5.2e-15, 6e-15]}, "kT = 10 eV": {"value": 3.8e-14, "with_the_methods'_highest_and_lowest_ionisation_energies": [3.6e-14, 3.9e-14]}}, "on_G₀W₀'s_levels": {"G₀W₀_levels_[binding_eV,kinetic_eV,electrons,make-up]": [[10.9, 75.9, 2, "52% Ir 5d, 31% O 2p"], [11.6, 52.0, 2, "61% Ir 5d, 21% Ir 6s"], [13.5, 68.8, 2, "95% O 2p"], [14.2, 66.7, 4, "66% O 2p, 22% F 2p"], [14.9, 83.1, 2, "79% F 2p"], [16.0, 69.3, 2, "56% F 2p, 36% Ir 5d"], [16.5, 56.9, 2, "51% O 2p, 47% Ir 5d"], [16.8, 74.7, 2, "45% F 2p, 28% O 2p"], [17.5, 63.0, 2, "40% Ir 5d, 39% O 2p"], [17.8, 66.7, 2, "38% O 2p, 35% Ir 5d"], [30.3, 85.4, 2, "87% O 2s"], [31.6, 80.3, 2, "76% O 2s"], [36.5, 106.5, 2, "92% F 2s"], [63.8, 61.0, 4, "99% Ir 5p", "DFT's"], [65.6, 60.1, 2, "96% Ir 5p", "DFT's"], [107.7, 46.9, 2, "98% Ir 5s", "DFT's"], [525.9, 793.9, 4, "100% O 1s", "DFT's"], [674.2, 1012.9, 2, "100% F 1s", "DFT's"]], "BEB_cross_section_Å²": {"12 eV": 0.0893, "15 eV": 0.604, "20 eV": 2.26, "30 eV": 5.04, "50 eV": 7.76, "70 eV": 8.73, "100 eV": 9.04, "200 eV": 7.93, "500 eV": 5.07, "1000 eV": 3.18}, "its_peak": {"eV": 98, "Å²": 9.05}, "BEB_rate_coefficient_for_Maxwellian_electrons_m³_per_s": {"kT = 2 eV": 9.2e-17, "kT = 3 eV": 9.7e-16, "kT = 5 eV": 7.9e-15, "kT = 10 eV": 4.9e-14}, "agreement": "Its first level, at 10.95 eV, is 3% below ωB97M-V's vertical ionisation energy without its spin–orbit shift. Its peak is 18% above that on Hartree–Fock's levels, and its rate at kT = 3 eV is 44% above theirs."}, "in_ωB97M-V": {"dipole_moment_D": 0.79, "mean_polarisability_Å³": 6.15}, "atoms_in_ωB97X-D3(BJ)_Å": "Ir 0.000 0.000 0.000; O 0.644 -1.512 0.283; O -1.533 0.636 0.160; F 1.258 1.239 -0.621", "notes_on_the_results": {"doubts": ["The double hybrid lies 1.10 eV outside the other functionals' range for the vertical ionisation energy. Either side may be wrong, as where one determinant describes a species badly.", "In the reference determinant of B2GP-PLYP-D3(BJ), IrO2F⁺ at the neutral's structure is a mixture of spins (⟨S²⟩ is 1.06, against 0.75 for a pure doublet), which makes B2GP-PLYP-D3(BJ) less sure."]}, "run_times": ["ωB97X-D3(BJ) relaxations of a neutral species, with its vibrations, and its single points in four functionals and with spin–orbit coupling, and its ions at that structure, its Hartree–Fock orbitals and its dipole in small fields, in PySCF (4 atoms): 751 s on 4 vCPUs (AMD EPYC).", "ωB97X-D3(BJ) single points of a neutral and its cation, with the neutral's Hartree–Fock orbitals and G0W0 levels, in PySCF (4 atoms): 52 s on 4 vCPUs (AMD EPYC)."]}